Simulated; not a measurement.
{"formula": "Ac(OH)Br2", "space_group": "P2_1/m", "property": "effective masses", "method": {"name": "r²SCAN+rVV10 without spin–orbit coupling or phonons, as the bare bands' conductivity masses, averaged over each edge's carriers at 300 K", "program": "The DFT code and BoltzTraP2 26.3.1", "known_error": "In our tests against HSE06 with spin–orbit coupling, r²SCAN's mean masses were 8% off for the electrons of 12 semiconductors and 13% off for the holes of nine, which were mostly too light."}, "notes": ["A carrier's mass is the harmonic mean over directions.", "The distance to the next band is the least at one k-point, among the states within 0.1 eV of the edge.", "Spin–orbit coupling on its heavy atoms can change the masses markedly.", "Coordinates of k are in the reciprocal axes of the conventional cell.", "The remaining notes are on the crystal's structure and ground state.", "The gap in r²SCAN+rVV10 is typically 20 to 30% too narrow, by our tests.", "With spin–orbit coupling a gap in r²SCAN+rVV10 is usually too narrow, so it needn't be nearer the real one than the gap without."], "caution": "The crystal's structure or ground state is in some doubt; see the notes after the results.", "values": {"electron_mass_mₑ": 0.64, "electron_masses_by_direction_mₑ": {"at 22° from a": 0.57, "along b": 0.68, "along [101]": 0.7}, "electron_density_of_states_mass_mₑ": 0.63, "effective_density_of_conduction_states_at_300_K_per_cm3": 1.3e+19, "conduction_bottom_at": "zone-boundary point k = (0.5, 0, −0.5)", "distance_to_the_next_conduction_band_eV": 0.98, "hole_mass_mₑ": 1.6, "hole_masses_by_direction_mₑ": {"along b": 1.3, "along [101]": 1.4, "at 20° from [10−1]": 2.6}, "hole_density_of_states_mass_mₑ": 1.9, "effective_density_of_valence_states_at_300_K_per_cm3": 6.7e+19, "valence_top_at": "Γ", "distance_to_the_next_valence_band_eV": 0.02}, "structure": {"cell": {"a": 6.148, "b": 4.242, "c": 8.877, "beta": 106.39}, "sites": [["Ac", "2e", 0.318, 0.25, 0.2294], ["O", "2e", 0.8406, 0.25, 0.7254], ["H", "2e", -0.0331, 0.25, 0.6801], ["Br", "2e", 0.2941, 0.25, 0.5887], ["Br", "2e", 0.7555, 0.25, 0.066]], "relaxed_in": "r²SCAN+rVV10", "starting_structure": "a calculated one from the Alexandria database"}, "ground_state": {"method": "r²SCAN+rVV10", "program": "dft", "energy_above_hull_meV_per_atom": 35, "magnetic_order": "none"}, "notes_on_the_results": {"notes": ["The remaining notes are on the crystal's structure and ground state.", "The crystal's relaxation moved far from the starting structure.", "The crystal's strongest bonds, judged by their lengths, formed layers before its relaxation, and now form a three-dimensional network."]}, "run_times": {"this_property": ["r²SCAN+rVV10 single point with band energies, 5 runs (10 atoms, 50 k-points): from 8 s (bands at 72 k-points) to 33 s (bands at 320 k-points) on 16 vCPUs, summing to 1.8 min.", "BoltzTraP2, band interpolation and Boltzmann transport (10 atoms, 5 bands, 580 irreducible k-points): 9 s on 4 vCPUs (AMD EPYC).", "Together these used 29 vCPU-minutes."]}}